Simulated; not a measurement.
{"formula": "LaPt2In", "space_group": "P6_3/mmc", "property": "optical response and colour of a metal", "method": {"name": "r²SCAN", "program": "dft", "known_error": "In our tests on 21 metals, its reflectance near 633 nm missed the measured one by 4 percentage points in the median, but by 19 to 28 in copper, TiN and AuAl₂, and in an earlier test by 38 in VN."}, "notes": ["The spectrum is that of independent particles, without local fields or spin–orbit coupling. The free electrons' damping isn't calculated, but taken as 0.1 eV. The transitions between bands are smeared by 0.1 eV, and their lifetimes, which would smooth peaks and dips, are left out.", "A reflectance is a flat surface's at normal incidence, and the colour is that of its mirror reflection in daylight. They and ε are means over polarisations. The film is free-standing and has that mean ε, and the sunlight is AM1.5G. The sphere is far smaller than the wavelength, and a value for a range is a mean over photon energy.", "r²SCAN misplaces the f levels of La, so the transitions from or to them are unreliable.", "The lowest plasmon is taken as the first energy at which ε₁ rises through zero with an ε₂ under 2, or under 5 if that zero is sharp. The strongest peak of energy loss can lie far higher. Over 8 eV ε₁ often grazes zero, so the plasmon can be many eV wide, and another zero could have counted. Its energy hasn't been tested against measurement."], "caution": "The crystal's structure or ground state is in some doubt; see the notes after the results.", "structure": {"cell": {"a": 4.629, "c": 9.502}, "sites": [["La", "2c", "1/3", "2/3", 0.25], ["Pt", "4f", "1/3", "2/3", 0.5803], ["In", "2a", 0, 0, 0]], "relaxed_in": "r²SCAN", "starting_structure": "a calculated one from the Alexandria database"}, "values": {"unscreened_plasma_energy_of_free_electrons_eV": 4.65, "least_unscreened_plasma_energy_over_polarisations_eV": 3.89, "polarisation_of_plasmon_and_onset": "across c", "lowest_plasmon_eV": 12.08, "interband_onset_eV": null, "reflectance_percent": {"450 nm": 43, "550 nm": 43, "633 nm": 53, "650 nm": 56}, "permittivity_at_633_nm": {"ε1": -4.1, "ε2": 11}, "interband_ε2": {"0.5 eV": 91, "0.75 eV": 47, "1 eV": 26, "1.25 eV": 23, "1.5 eV": 16, "2 eV": 10, "3 eV": 11, "5 eV": 8.6}, "plasmonic_quality_−ε1/ε2_at_633_nm": 0.39, "colour_CIELAB": {"L*": 73, "a*": 6, "b*": 2, "C*": 7}, "sunlight_absorbed_by_an_opaque_piece_percent": 40, "daylight_through_a_10_nm_film_percent": 39, "width_of_hyperbolic_range_eV": 0.0, "absorption_of_a_small_sphere_in_water_um2_per_um3": {"400 to 700 nm": 22, "700 to 1350 nm": 5.8}, "mean_interband_ε2_from_800_to_2500_nm": 36}, "ground_state": {"method": "r²SCAN", "program": "dft", "energy_above_hull_meV_per_atom": 5, "magnetic_order": "none"}, "notes_on_the_results": {"notes": ["The free electrons' plasma energy is 4.65 eV (5.0 across c and 3.9 along c). The plasmon is given for light polarised across c, where the crystal conducts best. That polarisation's ε₁ first rises through zero at 2.20 eV, but with an ε₂ of 9.9 that is too damped to count as a plasmon. The lowest zero that is sharp, or has little loss, is the plasmon at 12.08 eV.", "For light polarised across c, the ε₂ of the transitions between bands is already over 1 at 0.3 eV, the lowest energy that is looked at, so no onset is given. A clear window, in which it stays under 1 just above the plasmon, is looked for only where the plasmon lies under 5 eV.", "At 633 nm, depending on the polarisation, it reflects 54% across c and 52% along c, a contrast of 2 points.", "The absorption of a small sphere of it in water has no strong, clear peak between 0.5 and 5 eV, but rises to 50 μm² per μm³ by 5 eV. The sphere's plasmon needs ε₁ near −3.5 and a small ε₂.", "From 6.97 eV to 7.81 eV, ε₁ is negative for one polarisation and positive for another, and that is the widest of several such stretches. But to count as hyperbolic it has to be larger in size than ε₂ in both, and no such range is 0.05 eV wide. Within that stretch it comes nearest at 7.24 eV, where ε is −1.6 + 4.0i across c and 0.78 + 5.0i along c.", "The remaining notes are on the crystal's structure and ground state.", "Another structure of this formula, one built by analogy with a form of LiLaPt₂, in space group Pnma, lies 5 meV per atom below the crystal."]}, "run_times": {"this_property": ["r²SCAN single point with independent-particle optics (8 atoms, 500 k-points, 156 bands, k·p interpolation between the k-points): 98 s on 4 vCPUs (AMD EPYC)."]}}